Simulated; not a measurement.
{"formula": "LaSc4Cu5", "space_group": "P4/mmm", "property": "electric field gradients and quadrupole couplings", "method": {"name": "r²SCAN", "program": "dft", "known_error": "In our tests on 74 crystals, 83 quadrupole couplings of various elements lay typically 10% from the measured ones, and within 25% four times in five, though small ones can be far off."}, "notes": ["The gradients are for atoms at rest. Vzz is the tensor's principal value of largest size. A coupling is the size of eQVzz/h, for the isotope's tabulated quadrupole moment Q (Stone, IAEA, INDC(NDS)-0833, 2021). A site's number counts its element's sites in the structure's order."], "caution": "Some of these results are doubtful; see the notes after them.", "values": {"sites": {"La": {"Vzz_1e21_V_per_m2": -21.2, "asymmetry": 0.0, "isotope": "139La", "quadrupole_coupling_size_MHz": 105, "highest_NQR_line_MHz": 22.6}, "Sc1": {"Vzz_1e21_V_per_m2": 1.3, "asymmetry": 0.0, "isotope": "45Sc", "quadrupole_coupling_size_MHz": 6.92, "highest_NQR_line_MHz": 1.48}, "Sc2": {"Vzz_1e21_V_per_m2": 0.17, "asymmetry": 0.0, "isotope": "45Sc", "quadrupole_coupling_size_MHz": 0.893, "highest_NQR_line_MHz": 0.191}, "Cu1": {"Vzz_1e21_V_per_m2": 0.26, "asymmetry": 0.0, "Vzz_axis": "along c", "isotope": "63Cu", "quadrupole_coupling_size_MHz": 1.39, "highest_NQR_line_MHz": 0.696}, "Cu2": {"Vzz_1e21_V_per_m2": -1.28, "asymmetry": 0.0, "Vzz_axis": "along c (towards a neighbouring Cu)", "isotope": "63Cu", "quadrupole_coupling_size_MHz": 6.83, "highest_NQR_line_MHz": 3.41}, "Cu3": {"Vzz_1e21_V_per_m2": -0.98, "asymmetry": 0.0, "Vzz_axis": "along c (towards a neighbouring Cu)", "isotope": "63Cu", "quadrupole_coupling_size_MHz": 5.19, "highest_NQR_line_MHz": 2.6}}}, "structure": {"cell": {"a": 3.283, "c": 16.83}, "sites": [["La", "1a", 0, 0, 0], ["Sc", "2g", 0, 0, 0.2153], ["Sc", "2g", 0, 0, 0.4049], ["Cu", "1d", 0.5, 0.5, 0.5], ["Cu", "2h", 0.5, 0.5, 0.1294], ["Cu", "2h", 0.5, 0.5, 0.3081]], "relaxed_in": "r²SCAN", "starting_structure": "a calculated one from the Alexandria database"}, "ground_state": {"method": "r²SCAN", "program": "dft", "energy_above_hull_meV_per_atom": 23, "magnetic_order": "none"}, "notes_on_the_results": {"notes": ["By Löwdin's projections, Cu1's d orbitals hold 9.69 electrons, and dxy + dx²−y² − (dxz + dyz)/2 − dz² is −0.01, with z along the axis of Vzz; Cu2's d orbitals hold 9.68 electrons, and dxy + dx²−y² − (dxz + dyz)/2 − dz² is +0.01, with z along the axis of Vzz; Cu3's d orbitals hold 9.68 electrons, and dxy + dx²−y² − (dxz + dyz)/2 − dz² is 0.00, with z along the axis of Vzz. These counts move charge from anions to cations, so they compare only between sites with like neighbours, and to about 0.03 electron. A positive imbalance makes Vzz more positive, but uneven p orbitals, which aren't counted, often outweigh it.", "At La, Sc1 and Sc2, a coarser mesh of k-points may change the gradient by up to a quarter, or by 0.04 × 10²¹ V/m² where it is small."]}, "run_times": {"this_property": ["r²SCAN single point with electric field gradients (10 atoms, 2,166 k-points): 23 s on 16 vCPUs (AMD EPYC).", "r²SCAN single point with electric field gradients (10 atoms, 1,024 k-points): 48 s on 4 vCPUs (AMD EPYC).", "r²SCAN single point (10 atoms, 484 k-points): 16 s on 4 vCPUs (AMD EPYC).", "Together these used 10 vCPU-minutes."]}}